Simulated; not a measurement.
{"formula": "In2CrSbO8", "space_group": "Cmmm", "property": "orbital make-up of the electronic states", "method": {"name": "r²SCAN+U (U = 1 eV on Cr), with Löwdin's projections of the states", "program": "our DFT code", "known_error": "In our tests on eleven compounds of Cr to Ni, VASP's U, which acts on other orbitals than our DFT code's, gave the d states 1 to 9 points more of the valence edge, in one made the lowest empty state another band's, and moved the d states' centre up by up to 0.4 eV and the anion's p down by up to 0.6 in the five where those were compared, while another choice of orbitals often changes a share by 10 to 60% of itself."}, "notes": ["Our DFT code projects the states on free atoms' orbitals, made orthogonal by Löwdin's method, and our own script averages over energy, so counts and shares are approximate.", "A shell's centre is the mean energy of the middle 80% of its filled states, over all its element's atoms, and its marks are the means around their 10% and 90% points. Its count includes its share of the bonds, so a formally empty shell has one too.", "What a shell has below the lowest energy that is counted, as in the 2s bands of N, O and F, is left out, so its count can be short.", "Energies are from the valence-band top, and states are counted down to −12 eV, or −17 for In 5s and Sb 5s. A shell may have gaps between its marks, so its centre is a mean and needn't be a level. Weight in a distant band can pull a mark far out, and the centre too.", "The U lowers the filled states of the shell that it acts on and raises the empty ones, so these figures depend on its size.", "The shares of the highest filled and the lowest empty state are means over any states that are degenerate with them. Those within 0.3 eV can differ, since a flatter band nearby can outweigh that state.", "The rest of the states lies in shells that aren't named, such as most elements' outer s, or in no orbital, as between the atoms. Most metals' empty p shells aren't projected on, so their neighbours' counts and shares take in part of that weight.", "These states are calculated without spin–orbit coupling, which would split In 5p and Sb 5p.", "The remaining notes are on the crystal's structure and ground state.", "r²SCAN+U can choose the wrong magnetic order, or give one to a crystal that really has none."], "caution": "The crystal's structure or ground state is in some doubt; see the notes after the results.", "values": {"filled_shells": {"In 5s": {"electrons_per_atom": 0.5, "centre_eV": -5.32, "lower_mark_eV": -6.9, "upper_mark_eV": -2.7}, "In 5p": {"electrons_per_atom": 0.7, "centre_eV": -3.69, "lower_mark_eV": -5.9, "upper_mark_eV": -1.6}, "Cr 3d": {"electrons_per_atom": 3.8, "centre_eV": -3.53, "lower_mark_eV": -5.5, "upper_mark_eV": -1.3}, "Sb 5s": {"electrons_per_atom": 0.7, "centre_eV": -8.03, "lower_mark_eV": -9.4, "upper_mark_eV": -5.8}, "Sb 5p": {"electrons_per_atom": 1.0, "centre_eV": -4.64, "lower_mark_eV": -6.0, "upper_mark_eV": -2.6}, "O 2p": {"electrons_per_atom": 4.9, "centre_eV": -2.57, "lower_mark_eV": -5.4, "upper_mark_eV": -0.7}}, "shares_within_0.3_eV_of_the_valence_band_top_percent": {"O 2p": 98, "Cr 3d": 1, "the rest": 1}, "shares_within_0.3_eV_of_the_conduction_band_bottom_percent": {"Cr 3d": 53, "O 2p": 38, "In 5p": 2, "In 5s": 2, "Sb 5p": 1, "the rest": 3}, "shares_of_the_highest_filled_state_percent": {"O 2p": 98, "Cr 3d": 1}, "shares_of_the_lowest_empty_state_percent": {"Cr 3d": 56, "O 2p": 34, "In 5s": 3, "In 5p": 2, "Sb 5p": 1, "the rest": 3}}, "structure": {"cell": {"a": 6.588, "b": 6.792, "c": 6.256}, "sites": [["In", "4k", 0, 0, 0.2456], ["Cr", "2b", 0.5, 0, 0], ["Sb", "2c", 0.5, 0, 0.5], ["O", "4g", 0.229, 0, 0], ["O", "4h", 0.2069, 0, 0.5], ["O", "8n", 0, 0.3187, 0.2413]], "relaxed_in": "r²SCAN+U (U = 1 eV on Cr)", "starting_structure": "a calculated one from the Alexandria database"}, "ground_state": {"method": "r²SCAN+U", "program": "our DFT code", "energy_above_hull_meV_per_atom": 103, "magnetic_order": "antiferromagnetic", "kind_of_order_is_decided_in_this_method": false}, "notes_on_the_results": {"notes": ["The remaining notes are on the crystal's structure and ground state.", "The magnetic order is undecided, since the lowest states are too close to rank with confidence.", "The gap depends on the order: in r²SCAN+U and on the same k-points, another state, with a net moment of 1.0 μB per formula unit, has a gap that is 0.26 eV narrower.", "The electrons with a U may settle in several states, and this is the lowest that a search found in this cell.", "In our tests on oxides of tetravalent or pentavalent Cr, so narrow a gap in r²SCAN with a U was typically a quarter of HSE06's. So it may be several times too narrow, though the only one that we could set against measurement was too wide."]}, "run_times": {"this_property": ["Our DFT code, r²SCAN+U single point with density of states (24 atoms, 108 k-points, 720-point k-mesh for the density of states, spin-polarised): 42 s on 16 vCPUs (AMD EPYC)."]}}